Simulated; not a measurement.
{"formula": "La6Co2Ga", "space_group": "Immm", "property": "orbital make-up of the electronic states", "method": {"name": "r²SCAN, with Löwdin's projections of the states", "program": "our DFT code", "known_error": "In our tests on 61 crystals, our DFT code and VASP agreed within 0.05 eV on a centre and 1 point on a share nine times in ten, but another choice of orbitals often changes a share by 10 to 60% of itself, and typically moves a centre by 0.1 eV, or by 0.3 for an early metal's d and 0.7 for a metal's p."}, "notes": ["Our DFT code projects the states on free atoms' orbitals, made orthogonal by Löwdin's method, and our own script averages over energy, so counts and shares are approximate.", "A shell's centre is the mean energy of the middle 80% of its filled states, over all its element's atoms, and its marks are the means around their 10% and 90% points. Its count includes its share of the bonds, so a formally empty shell has one too.", "Energies are from the Fermi level, and states are counted down to −12 eV, or −17 for La 5d, Ga 4s and Ga 4p. A shell may have gaps between its marks, so its centre is a mean and needn't be a level. Weight in a distant band can pull a mark far out, and the centre too.", "Densities of states are of both spins, and are converged to about 5%, except beside narrow peaks and in dips. Those at the Fermi level are averaged over about 0.1 eV, so beside a steep edge they take in its tail.", "The rest of the states lies in shells that aren't named, such as most elements' outer s, or in no orbital, as between the atoms. Most metals' empty p shells aren't projected on, so their neighbours' counts and shares take in part of that weight.", "The d shell of La is wide enough to take in part of the neighbours' states, so its weight in the filled states and at the Fermi level can be too high.", "The f shell of La is empty in the free atom, so its count is mixed in from other states, and its weight in the filled states and at the Fermi level depends much on the projection.", "The remaining notes are on the crystal's structure and ground state.", "r²SCAN puts the magnetic metals Cr, Fe and Co too low in energy beside many of their compounds, so one that has been made can seem unstable, most of all where that element is among its competing phases."], "structure": {"cell": {"a": 9.28, "b": 10.3, "c": 10.533}, "sites": [["La", "8l", 0, 0.3029, 0.2239], ["La", "8m", 0.1868, 0, 0.1644], ["La", "8n", 0.2996, 0.3316, 0], ["Co", "4g", 0, 0.2324, 0], ["Co", "4i", 0, 0, 0.3471], ["Ga", "2b", 0, 0.5, 0.5], ["Ga", "2d", 0.5, 0, 0.5]], "relaxed_in": "r²SCAN", "starting_structure": "a calculated one from the Alexandria database"}, "values": {"filled_shells": {"La 5d": {"electrons_per_atom": 2.3, "centre_eV": -1.4, "lower_mark_eV": -3.2, "upper_mark_eV": -0.2}, "La 4f": {"electrons_per_atom": 0.2, "centre_eV": -1.15, "lower_mark_eV": -2.2, "upper_mark_eV": -0.2}, "Co 3d": {"electrons_per_atom": 7.9, "centre_eV": -1.55, "lower_mark_eV": -2.1, "upper_mark_eV": -0.7}, "Ga 4s": {"electrons_per_atom": 1.2, "centre_eV": -5.88, "lower_mark_eV": -6.2, "upper_mark_eV": -4.1}, "Ga 4p": {"electrons_per_atom": 2.1, "centre_eV": -1.38, "lower_mark_eV": -2.7, "upper_mark_eV": -0.3}}, "states_at_the_fermi_level_per_eV_per_atom": 0.91, "mean_states_per_eV_per_atom_in_ranges_from_the_fermi_level": {"−1.5 to 0 eV": 1.28, "−0.3 to 0 eV": 1.09, "0 to 0.3 eV": 0.56, "0 to 1.5 eV": 1.16}, "shares_at_the_fermi_level_percent": {"La 5d": 58, "Co 3d": 14, "Ga 4p": 8, "La 4f": 6, "the rest": 14}, "states_at_the_fermi_level_per_eV_per_atom_of_its_element": {"La 5d": 0.8, "La 4f": 0.086, "Co 3d": 0.57, "Ga 4s": 0.039, "Ga 4p": 0.62}}, "ground_state": {"method": "r²SCAN", "program": "our DFT code", "energy_above_hull_meV_per_atom": 38, "magnetic_order": "none"}, "notes_on_the_results": {"notes": ["Within 1.5 eV of the Fermi level the density of states, per eV and atom and averaged over about 0.1 eV, is highest (2.54) at the lower end of that range. Within 1.5 eV of the Fermi level it is lowest (0.52) at +0.20 eV."]}, "run_times": {"this_property": ["Our DFT code, r²SCAN single point with density of states (18 atoms, 5×5×5 k-mesh, 10×10×10 k-mesh for the density of states): 2.1 min on 16 vCPUs (AMD EPYC)."]}}